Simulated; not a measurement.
{"formula": "Mg3CoBr8", "space_group": "R-3m", "property": "relaxed structure and formation energy", "method": {"name": "r²SCAN+U+rVV10 (U = 2.3 eV on Co)", "program": "dft", "known_error": "On oxides and halides with a U in our tests, it missed measured formation enthalpies by 0.03 eV per atom and volumes by 2% on average. Its competing phases and elements may have used any of our builds. Put on one zero, their energies agreed within 0.13 meV per atom in nine of ten, but about one magnetic run in fifty ended in another state."}, "notes": ["A learned potential took the relaxation's first steps, and DFT finished it. No distortion of lower symmetry was looked for, except any that an order of spins or orbitals brings, so the crystal may be unstable against one.", "The hull is built from a list of measured and predicted phases of these elements, in the same method. Most of those were relaxed by a learned potential and then loosely by DFT, which in a few left the potential's cell as it was.", "The energies of the metals with a U, and of O₂, F₂ and Cl₂, each have a shift that is fitted to measured formation enthalpies.", "A label such as Br1 counts that element's sites, in the structure's order.", "The formation energy is relative to hcp Mg, Co's fitted energy and solid Br₂.", "Our list of phases has no other structure of this formula, so none was compared.", "Its gap is called direct or indirect in the zone of the magnetic cell, which is twice as large as the crystal's primitive cell and folds its bands.", "In our tests on five chlorides and bromides, the gap in r²SCAN with a U was up to 1.5 eV too narrow.", "r²SCAN+U+rVV10 can choose the wrong magnetic order, or give one to a crystal that really has none."], "caution": "Some of these results are doubtful; see the notes after them.", "structure": {"cell": {"a": 7.612, "c": 18.736}, "sites": [["Mg", "9d", 0.5, 0, 0.5], ["Co", "3b", 0, 0, 0.5], ["Br", "6c", 0, 0, 0.2468], ["Br", "18h", 0.1641, 0.8359, 0.5789]], "relaxed_in": "r²SCAN+U+rVV10 (U = 2.3 eV on Co)", "before_relaxation": {"source": "a calculated one from the Alexandria database", "space_group": "C2/m", "cell": {"a": 13.345, "b": 7.704, "c": 8.38, "beta": 122.56}, "sites": [["Mg", "2a", 0, 0, 0], ["Mg", "4e", 0.25, 0.25, 0], ["Co", "2b", 0, 0.5, 0], ["Br", "4i", 0.2392, 0, 0.2145], ["Br", "4i", 0.2668, 0, 0.7912], ["Br", "8j", 0.0108, 0.2559, 0.7912]]}}, "values": {"formation_energy_eV_per_atom": -1.449, "energy_above_hull_meV_per_atom": 3, "band_gap_eV": 2.83, "gap_is_direct": true, "least_direct_gap_eV": 2.83, "density_g_per_cm3": 4.09, "volume_Å3_per_atom": 26.12, "magnetic_order": "antiferromagnetic", "kind_of_order_is_decided_in_this_method": true, "net_moment_μB_per_formula_unit": 0.0, "dimensions_of_bonding": 2, "is_polar": false, "nearest_neighbours_Å": {"Co–Br": 2.62, "Mg–Br": 2.66}, "neighbours": {"Mg": "6 Br at 2.66 Å [MgBr₆ octahedron, angles 87 to 93°]", "Co": "6 Br at 2.62 Å [CoBr₆ octahedron]", "Br1": "3 Mg at 2.66 Å", "Br2": "1 Co at 2.62 Å and 2 Mg at 2.66 Å"}, "shortest_distances_of_other_pairs_Å": {"Mg–Mg": 3.81, "Mg–Co": 3.81}, "lowest_mixture_of_other_formulas": [{"formula": "MgBr2", "space_group": "P-3m1", "share_of_atoms": 0.75, "formation_energy_eV_per_atom": -1.71, "structure_is_from": "the Materials Project"}, {"formula": "CoBr2", "space_group": "P-3m1", "share_of_atoms": 0.25, "formation_energy_eV_per_atom": -0.679, "structure_is_from": "the Materials Project"}], "energy_above_that_mixture_meV_per_atom": 3}, "notes_on_the_results": {"notes": ["The crystal's relaxation began in space group C2/m with 12 atoms in the primitive cell, and ended within 0.03 Å of the higher symmetry of space group R-3m.", "Through its 6 Br, Mg shares edges with 4 Mg and 2 Co. Through its 6 Br, Co shares edges with 6 Mg.", "The strongest bonds, judged by their lengths, form layers, and the shortest contact between those is Br–Br at 3.92 Å.", "Occupations of the d shells' natural orbitals, out of 1 for each spin, with U = 2.3 eV on Co: Co, majority 1.00 × 5 and minority 1.00 × 2, 0.15 × 2, 0.03.", "The electrons with a U may settle in several states, and this is the lowest that a search found in this cell."]}, "run_times": {"relaxation_and_ground_state": ["The learned potential PET-OMat, first guess at the structure, which DFT may not use (12 atoms): 10 s on 4 vCPUs (AMD EPYC).", "r²SCAN+U+rVV10 single point, 10 runs: from 12 s (12 atoms, 3×3×3 k-mesh, light settings) to 22 s (24 atoms, 8 k-points, spin-polarised, light settings) on 4 vCPUs (Intel Xeon), summing to 3.0 min.", "r²SCAN+U+rVV10 single point, 10 runs (spin-polarised, light settings): from 5 s (12 atoms, 4×4×4 k-mesh) to 22 s (24 atoms, 32 k-points) on 16 vCPUs, summing to 2.0 min.", "r²SCAN+U+rVV10 search for the lowest filling of the orbitals, 3 runs (spin-polarised, light settings): from 73 s (24 atoms, 4 k-points) to 5.9 min (12 atoms, 2×2×2 k-mesh) on 4 vCPUs (Intel Xeon), summing to 8.4 min.", "r²SCAN+U+rVV10 relaxation, 7 runs (spin-polarised): from 8 s (12 atoms, 3×3×3 k-mesh, 6 steps) to 38 s (24 atoms, 64 k-points, 2 steps) on 16 vCPUs, summing to 2.5 min.", "r²SCAN+U+rVV10 single point with band energies, 2 runs (24 atoms, 64 k-points, spin-polarised): 51 s (bands at 53 k-points) and 54 s (bands at 25 k-points) on 16 vCPUs (Intel Xeon).", "Together these used 2.5 vCPU-hours."]}}